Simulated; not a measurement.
{"series": "SiCl2N(CH3)2* → SiClN(CH3)2* + Cl*, on the clean faces of conductors", "what_changes": "the face", "about": "These values are gathered from the members' own records, and the series may have further members that aren't given here. A pair of members is compared in the methods that have both. The methods disagree on it if two put it in opposite orders, each by more than any stated margin, and it's otherwise too close to tell if one is within that margin. Signs are counted likewise. A percentage is null where the mean size is within the margin. Agreement between methods doesn't show that they're right.", "quantities": [{"quantity": "the reaction's energy, in eV", "methods_and_checks": ["Plane-wave PAW DFT. rev-vdW-DF2 made the structures and vibrations, from starts that learned potentials proposed, and r²SCAN+rVV10, optB88-vdW and RPBE are single points on those structures. optB88-vdW is close kin to rev-vdW-DF2, so their agreement shows little, and RPBE has no dispersion, so it binds large fragments too weakly. A star marks what is adsorbed. Each fragment is alone in its cell on a clean face, where a film that grows is crowded and rough. Energies are electronic, with no zero-point energy unless they say so. Against 9 binding energies of H, O and small molecules on Ru, Rh and Ir, derived from measurements, the mean absolute error was 0.33 eV (29% of the mean size) in rev-vdW-DF2, 0.49 (43%) in r²SCAN+rVV10, 0.33 (29%) in optB88-vdW and 0.29 (25%) in RPBE. In rev-vdW-DF2, all of them were too strong. RPBE's error is mostly that of NH₃ and two alkanes, which it binds too weakly or not at all. In rev-vdW-DF2, 7 differences between them of over 0.2 eV (0.61 on average) were 25% off, and 100% had the right sign. So rev-vdW-DF2 missed our pass mark (0.2 eV and 25%, with differences under 50% off and 85% right in sign). Trends between faces are barely tested. No measured case had a halogen, a precursor or a large ligand, or was on Mo or a compound."], "members": [{"member": "C49-TiSi₂(021)", "rev-vdW-DF2": -0.64, "r²SCAN+rVV10": -0.78, "optB88-vdW": -0.58, "RPBE": -0.58}, {"member": "C54-TiSi₂(111)", "rev-vdW-DF2": 0.37, "r²SCAN+rVV10": 0.41, "optB88-vdW": 0.43, "RPBE": 0.33}, {"member": "CoSi(100)", "rev-vdW-DF2": 0.26, "r²SCAN+rVV10": 0.12, "optB88-vdW": 0.37, "RPBE": 0.24}, {"member": "CoSi₂(110)", "rev-vdW-DF2": 0.14, "r²SCAN+rVV10": 0.08, "optB88-vdW": 0.23, "RPBE": 0.21}, {"member": "CoSi₂(111)", "rev-vdW-DF2": 0.33, "r²SCAN+rVV10": 0.23, "optB88-vdW": 0.38, "RPBE": 0.33}, {"member": "CsCl-type RuSi(110)", "rev-vdW-DF2": 0.21, "r²SCAN+rVV10": 0.32, "optB88-vdW": 0.25, "RPBE": 0.21}, {"member": "HfSi(210)", "rev-vdW-DF2": -0.37, "r²SCAN+rVV10": -0.42, "optB88-vdW": -0.39, "RPBE": -0.56}, {"member": "IrSi(011)", "rev-vdW-DF2": -0.51, "r²SCAN+rVV10": -0.55, "optB88-vdW": -0.47, "RPBE": -0.63}, {"member": "MnP-type RhSi(011)", "rev-vdW-DF2": -0.4, "r²SCAN+rVV10": -0.36, "optB88-vdW": -0.4, "RPBE": -0.54}, {"member": "Mo₃Si(110)", "rev-vdW-DF2": 0.06, "r²SCAN+rVV10": 0.08, "optB88-vdW": 0.06, "RPBE": 0.02}, {"member": "Mo₅Si₃(110)", "rev-vdW-DF2": -0.5, "r²SCAN+rVV10": -0.5, "optB88-vdW": -0.49, "RPBE": -0.67}, {"member": "NbSi₂(10-12)", "rev-vdW-DF2": -0.35, "r²SCAN+rVV10": -0.34, "optB88-vdW": -0.23, "RPBE": -0.16}, {"member": "NiSi(010)", "rev-vdW-DF2": -0.81, "r²SCAN+rVV10": -0.96, "optB88-vdW": -0.75, "RPBE": -0.8}, {"member": "NiSi(111)", "note": "SiClN(CH3)2* moves an atom of the slab by 0.79 Å, so it doesn't simply lie on the face as that was cut.", "rev-vdW-DF2": -0.49, "r²SCAN+rVV10": -0.66, "optB88-vdW": -0.4, "RPBE": -0.41}, {"member": "NiSi₂(111)", "rev-vdW-DF2": -0.34, "r²SCAN+rVV10": -0.39, "optB88-vdW": -0.24, "RPBE": -0.12}, {"member": "PtSi(011)", "rev-vdW-DF2": -0.39, "r²SCAN+rVV10": -0.49, "optB88-vdW": -0.32, "RPBE": -0.43}, {"member": "ScSi(010)", "rev-vdW-DF2": -0.5, "r²SCAN+rVV10": -0.61, "optB88-vdW": -0.5, "RPBE": -0.61}, {"member": "TaSi₂(10-12)", "rev-vdW-DF2": -0.22, "r²SCAN+rVV10": -0.24, "optB88-vdW": -0.09, "RPBE": -0.01}, {"member": "TiSi(210)", "rev-vdW-DF2": -0.15, "r²SCAN+rVV10": -0.17, "optB88-vdW": -0.17, "RPBE": -0.32}, {"member": "Ti₅Si₃(0001)", "note": "SiCl2N(CH3)2* has no spin in r²SCAN+rVV10, which would make the slab a stronger magnet. Its energy includes rev-vdW-DF2's change with spin less the clean slab's, of -0.01 eV. SiCl2N(CH3)2* had the program's warning on its electronic state: unconfirmed state. SiClN(CH3)2* has no spin in r²SCAN+rVV10, which would make the slab a stronger magnet. Its energy includes rev-vdW-DF2's change with spin less the clean slab's, of -0.01 eV. SiClN(CH3)2* had the program's warning on its electronic state: unconfirmed state. Cl* has no spin in r²SCAN+rVV10, which would make the slab a stronger magnet. Its energy includes rev-vdW-DF2's change with spin less the clean slab's, of -0.03 eV. Cl* had the program's warning on its electronic state: unconfirmed state.", "rev-vdW-DF2": -1.32, "r²SCAN+rVV10": -1.31, "optB88-vdW": -1.32, "RPBE": -1.15}, {"member": "ZrSi₂(021)", "rev-vdW-DF2": -0.61, "r²SCAN+rVV10": -0.64, "optB88-vdW": -0.5, "RPBE": -0.39}, {"member": "hexagonal MoSi₂(10-11)", "rev-vdW-DF2": -0.63, "r²SCAN+rVV10": -0.71, "optB88-vdW": -0.54, "RPBE": -0.46}, {"member": "tetragonal MoSi₂(110)", "rev-vdW-DF2": -0.28, "r²SCAN+rVV10": -0.32, "optB88-vdW": -0.26, "RPBE": -0.29}, {"member": "tetragonal MoSi₂(112)", "rev-vdW-DF2": -0.08, "r²SCAN+rVV10": -0.1, "optB88-vdW": -0.07, "RPBE": -0.3}, {"member": "tetragonal WSi₂(112)", "rev-vdW-DF2": -0.08, "r²SCAN+rVV10": -0.09, "optB88-vdW": -0.07, "RPBE": -0.29}, {"member": "δ-Ni₂Si(100)", "rev-vdW-DF2": -0.21, "r²SCAN+rVV10": -0.28, "optB88-vdW": -0.09, "RPBE": -0.08}], "agreement": {"margin": 0.05, "all methods but RPBE": {"on_each_member's_sign": {"agree": 26, "disagree": 0}, "on_each_pair's_order": {"agree": 276, "disagree": 8, "too_close_to_tell": 41}}, "all methods": {"on_each_member's_sign": {"agree": 24, "disagree": 0, "too_close_to_tell": 2}, "on_each_pair's_order": {"agree": 249, "disagree": 34, "too_close_to_tell": 42}}, "r²SCAN+rVV10 against rev-vdW-DF2": {"on_each_member's_sign": {"agree": 26, "disagree": 0}, "on_each_pair's_order": {"agree": 291, "disagree": 1, "too_close_to_tell": 33}, "mean_difference": -0.045, "mean_absolute_difference_as_percent_of_the_mean_size": 15.9, "mean_absolute_difference_in_changes_between_members_as_percent_of_their_mean_size": 17.7}, "optB88-vdW against rev-vdW-DF2": {"on_each_member's_sign": {"agree": 26, "disagree": 0}, "on_each_pair's_order": {"agree": 286, "disagree": 2, "too_close_to_tell": 37}, "mean_difference": 0.0519, "mean_absolute_difference_as_percent_of_the_mean_size": 14.0, "mean_absolute_difference_in_changes_between_members_as_percent_of_their_mean_size": 12.9}, "RPBE against rev-vdW-DF2": {"on_each_member's_sign": {"agree": 24, "disagree": 0, "too_close_to_tell": 2}, "on_each_pair's_order": {"agree": 257, "disagree": 27, "too_close_to_tell": 41}, "mean_difference": 0.00192, "mean_absolute_difference_as_percent_of_the_mean_size": 29.4, "mean_absolute_difference_in_changes_between_members_as_percent_of_their_mean_size": 38.4}}}, {"quantity": "the barrier, as the rise from the reactants to the highest of them, the top and the products, in eV", "methods_and_checks": ["Plane-wave PAW DFT. rev-vdW-DF2 made the structures and vibrations, from starts that learned potentials proposed, and r²SCAN+rVV10, optB88-vdW and RPBE are single points on those structures. optB88-vdW is close kin to rev-vdW-DF2, so their agreement shows little, and RPBE has no dispersion, so it binds large fragments too weakly. A star marks what is adsorbed. Each fragment is alone in its cell on a clean face, where a film that grows is crowded and rough. Energies are electronic, with no zero-point energy unless they say so. Against 15 barriers of small molecules on Ru, Rh, Ir and NiAl, derived from measurements (three are those of functionals that match molecular beams, one of them RPBE), the mean absolute error was 0.41 eV (46% of the mean size) in rev-vdW-DF2, 0.50 (55%) in r²SCAN+rVV10, 0.35 (39%) in optB88-vdW and 0.16 (18%) in RPBE. On average rev-vdW-DF2 put the 7 from the gas 0.56 eV (77%) too low, the 5 splittings on the surface 0.29 eV (31%) too low and the 3 recombinations 0.28 eV (22%) too high. In rev-vdW-DF2, 29 differences between them of over 0.2 eV (0.87 on average) were 58% off, and 86% had the right sign. So rev-vdW-DF2 missed our pass mark (0.2 eV and 25%, with differences under 50% off and 85% right in sign). RPBE met it. Trends between faces are barely tested. No measured case had a halogen, a precursor or a large ligand, or was on Mo or a silicide."], "members": [{"member": "C49-TiSi₂(021)", "rev-vdW-DF2": 0.1, "r²SCAN+rVV10": 0.1, "optB88-vdW": 0.16, "RPBE": 0.44}, {"member": "C54-TiSi₂(111)", "rev-vdW-DF2": 0.63, "r²SCAN+rVV10": 0.76, "optB88-vdW": 0.62, "RPBE": 0.68}, {"member": "C54-TiSi₂(131)", "rev-vdW-DF2": 0.02, "r²SCAN+rVV10": 0.06, "optB88-vdW": 0.01, "RPBE": 0.04}, {"member": "CoSi(100)", "rev-vdW-DF2": 0.61, "r²SCAN+rVV10": 0.54, "optB88-vdW": 0.71, "RPBE": 0.71}, {"member": "CoSi₂(110)", "rev-vdW-DF2": 0.32, "r²SCAN+rVV10": 0.38, "optB88-vdW": 0.32, "RPBE": 0.21}, {"member": "CoSi₂(111)", "rev-vdW-DF2": 0.57, "r²SCAN+rVV10": 0.57, "optB88-vdW": 0.58, "RPBE": 0.57}, {"member": "CsCl-type RuSi(110)", "rev-vdW-DF2": 0.54, "r²SCAN+rVV10": 0.59, "optB88-vdW": 0.56, "RPBE": 0.59}, {"member": "HfSi(210)", "rev-vdW-DF2": 0.0, "r²SCAN+rVV10": 0.02, "optB88-vdW": 0.0, "RPBE": 0.0}, {"member": "IrSi(011)", "rev-vdW-DF2": 0.28, "r²SCAN+rVV10": 0.32, "optB88-vdW": 0.34, "RPBE": 0.36}, {"member": "MnP-type RhSi(011)", "rev-vdW-DF2": 0.22, "r²SCAN+rVV10": 0.31, "optB88-vdW": 0.25, "RPBE": 0.26}, {"member": "Mo₃Si(110)", "rev-vdW-DF2": 0.4, "r²SCAN+rVV10": 0.49, "optB88-vdW": 0.38, "RPBE": 0.41}, {"member": "Mo₅Si₃(110)", "rev-vdW-DF2": 0.47, "r²SCAN+rVV10": 0.52, "optB88-vdW": 0.5, "RPBE": 0.43}, {"member": "NbSi₂(10-12)", "rev-vdW-DF2": 0.5, "r²SCAN+rVV10": 0.59, "optB88-vdW": 0.56, "RPBE": 0.63}, {"member": "NiSi(010)", "rev-vdW-DF2": 0.21, "r²SCAN+rVV10": 0.26, "optB88-vdW": 0.27, "RPBE": 0.4}, {"member": "NiSi(111)", "note": "SiClN(CH3)2* moves an atom of the slab by 0.79 Å, so it doesn't simply lie on the face as that was cut.", "rev-vdW-DF2": 0.84, "r²SCAN+rVV10": 0.86, "RPBE": 1.04}, {"member": "NiSi₂(111)", "rev-vdW-DF2": 0.54, "r²SCAN+rVV10": 0.56, "optB88-vdW": 0.68, "RPBE": 0.89}, {"member": "PtSi(011)", "rev-vdW-DF2": 0.53, "r²SCAN+rVV10": 0.65, "optB88-vdW": 0.57, "RPBE": 0.69}, {"member": "ScSi(010)", "note": "On a rigid slab the saddle has no imaginary mode, so its lowest one is left out of the rates.", "rev-vdW-DF2": 0.0, "r²SCAN+rVV10": 0.01, "optB88-vdW": 0.0, "RPBE": 0.01}, {"member": "TaSi₂(10-12)", "rev-vdW-DF2": 0.66, "r²SCAN+rVV10": 0.74, "optB88-vdW": 0.71, "RPBE": 0.8}, {"member": "TiSi(210)", "rev-vdW-DF2": 0.03, "r²SCAN+rVV10": 0.06, "optB88-vdW": 0.02, "RPBE": 0.03}, {"member": "Ti₅Si₃(0001)", "note": "SiCl2N(CH3)2* has no spin in r²SCAN+rVV10, which would make the slab a stronger magnet. Its energy includes rev-vdW-DF2's change with spin less the clean slab's, of -0.01 eV. SiCl2N(CH3)2* had the program's warning on its electronic state: unconfirmed state. SiClN(CH3)2* has no spin in r²SCAN+rVV10, which would make the slab a stronger magnet. Its energy includes rev-vdW-DF2's change with spin less the clean slab's, of -0.01 eV. SiClN(CH3)2* had the program's warning on its electronic state: unconfirmed state. Cl* has no spin in r²SCAN+rVV10, which would make the slab a stronger magnet. Its energy includes rev-vdW-DF2's change with spin less the clean slab's, of -0.03 eV. Cl* had the program's warning on its electronic state: unconfirmed state. The top has no spin in r²SCAN+rVV10, which would make the slab a stronger magnet. Its energy includes rev-vdW-DF2's change with spin less the clean slab's, of -0.02 eV. The top had the program's warning on its electronic state: unconfirmed state. ", "r²SCAN+rVV10": 0.97, "optB88-vdW": 0.92, "RPBE": 0.84}, {"member": "ZrSi₂(021)", "rev-vdW-DF2": 0.23, "r²SCAN+rVV10": 0.42, "optB88-vdW": 0.36, "RPBE": 0.67}, {"member": "hexagonal MoSi₂(10-11)", "rev-vdW-DF2": 0.34, "r²SCAN+rVV10": 0.4, "optB88-vdW": 0.35, "RPBE": 0.38}, {"member": "tetragonal MoSi₂(110)", "note": "In DFT a rough band between a minimum of the reactants and one of the products showed no saddle above both, so the top is the highest minimum on it.", "rev-vdW-DF2": 0.12, "r²SCAN+rVV10": 0.27, "optB88-vdW": 0.15, "RPBE": 0.04}, {"member": "tetragonal MoSi₂(112)", "rev-vdW-DF2": 0.21, "r²SCAN+rVV10": 0.27, "optB88-vdW": 0.24, "RPBE": 0.17}, {"member": "tetragonal WSi₂(112)", "rev-vdW-DF2": 0.23, "r²SCAN+rVV10": 0.27, "optB88-vdW": 0.26, "RPBE": 0.2}, {"member": "δ-Ni₂Si(100)", "rev-vdW-DF2": 0.2, "r²SCAN+rVV10": 0.12, "optB88-vdW": 0.32, "RPBE": 0.33}]}]}